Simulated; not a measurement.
{"formula": "IrP3", "space_group": "Im-3", "property": "surface energy and band edges", "of": {"face": "(1 1 0)", "terminations": ["2 P, with Ir2P2 at 0.83 Å beneath it as cut", "P, with 2 P at 0.43 Å beneath it as cut"]}, "method": {"name": "r²SCAN on a slab, with HSE06 for the band edges that are marked so", "program": "dft", "known_error": "In our tests on ten faces, ionisation energies were on average 0.4 eV off in HSE06 and 0.8 in r²SCAN, and up to 1.1 and 1.7 too low (MgO), and seven faces' affinities 0.3 and 0.4 eV off on average, and up to 0.9 and 1.2; the surface energy is untested."}, "notes": ["The band edges given are the crystal's own.", "Broken P–P bonds may be left dangling, and a face that rebonds can have a far lower energy and other band edges.", "The surface stress is rough: in our test on one face of a metal, it went from 0.8 to 1.9 N/m with the mesh and the thickness.", "The slab's two sides differ, so its energy and stress are their means, and any pair of numbers is in the order of the terminations.", "The slab is bare and stoichiometric. A learned potential (PET-OMat) chose its cut and starting positions, from which r²SCAN relaxed it, with its middle held. A reconstruction may have been missed.", "The values leave out spin–orbit coupling."], "caution": "Some of these results are doubtful; see the notes after them.", "values": {"mean_surface_energy_J_per_m2": 1.8, "ionisation_energy_eV": [4.6, 4.43], "electron_affinity_eV": [4.29, 4.12], "ionisation_energy_hse06_eV": [4.81, 4.64], "electron_affinity_hse06_eV": [4.08, 3.92], "work_function_eV": [5.2, 5.04], "mean_tensile_surface_stress_averaged_over_directions_N_per_m": -0.3, "outer_atoms_move_out_from_slab_middle_A": [{"P": -0.07}, {"P": -0.21}]}, "structure": {"cell": {"a": 8.043}, "sites": [["Ir", "8c", 0.25, 0.25, 0.25], ["P", "24g", 0, 0.1392, 0.3542]], "relaxed_in": "r²SCAN", "starting_structure": "a calculated one from the Materials Project", "slab": {"atoms": 48, "thickness_A": 17.1, "surface_cell": {"a": 6.97, "b": 6.97, "gamma": 109.5}}}, "ground_state": {"method": "r²SCAN", "program": "dft", "energy_above_hull_meV_per_atom": 0, "magnetic_order": "none"}, "notes_on_the_results": {"notes": ["The slab has no gap, because its faces have states of their own or charge passes between them. Moments or a larger reconstruction could open a gap and lower the energy.", "In the slab's middle the Fermi level lies 0.6 eV under the crystal's gap. In a thick crystal, charge would pass between the face and the inside and bend the bands, so the ionisation energy and the affinity may be too low by about as much.", "The band edges in HSE06 rest on its gap for the crystal, of 0.72 eV. In our tests on eight semiconductors of Ru or Ir, HSE06's gaps were 0.3 eV wider than measured on average, and r²SCAN's were the nearer in six.", "HSE06 was run on a mesh that is coarse for a slab with no gap, so its band edges are less sure.", "The cut breaks 8.7 Ir–P (2.35 Å) and 4.4 P–P (2.24 to 2.35 Å) bonds per nm², for the two new faces together.", "Another cut of this face gives 1.82 J/m², as the mean of its two sides.", "The remaining notes are on the crystal's structure and ground state.", "In r²SCAN, a gap as narrow as this crystal's is often half the real one, or less."]}, "run_times": {"this_property": ["The learned potential PET-OMat, first guess at the structure, which DFT may not use (16 atoms): 7 s on 4 vCPUs (Intel Xeon).", "The learned potential PET-OMat, screening and relaxations of candidate slabs, 3 runs (at most 128 atoms): from 1.8 min (1 face) to 6.2 min (8 faces) on 16 vCPUs (AMD EPYC), summing to 11 min.", "r²SCAN single point, 27 runs: from 11 s (48 atoms, 9 k-points, cell with vacuum) to 6.6 min (96 atoms, 40 k-points, cell with vacuum) on 16 vCPUs, summing to 53 min.", "r²SCAN single point, 4 runs: from 27 s (16 atoms, 150 k-points) to 39 s (16 atoms, 224 k-points) on 4 vCPUs (AMD EPYC), summing to 2.1 min.", "r²SCAN relaxation in a fixed cell, 15 runs (cell with vacuum): from 24 s (32 atoms, 16 k-points, 6 steps) to 3.8 min (96 atoms, 15 k-points, 6 steps) on 16 vCPUs (AMD EPYC), summing to 26 min.", "HSE06 single point with band energies (16 atoms, 4×4×4 k-mesh, bands at 2 k-points): 39 s on 16 vCPUs (AMD EPYC).", "r²SCAN single point with band energies, 2 runs (16 atoms, bands at 1 k-point): 6 s (4×4×4 k-mesh) and 8 s (5×5×5 k-mesh) on 4 vCPUs (AMD EPYC).", "r²SCAN single point with band energies (96 atoms, 49 k-points, bands at 15 k-points, cell with vacuum): 6.8 min on 16 vCPUs (AMD EPYC).", "HSE06 single point, 3 runs (cell with vacuum): from 9.0 min (32 atoms, 9 k-points) to 56 min (64 atoms, 6 k-points) on 16 vCPUs (AMD EPYC), summing to 75 min.", "HSE06 single point, 2 runs (64 atoms, 9 k-points, cell with vacuum): 50 to 51 min each on 32 vCPUs (AMD EPYC).", "Together these used 100 vCPU-hours.", "These runs were for 6 cuts of its faces together."]}}